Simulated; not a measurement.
{"formula": "Ag2Au2Bi", "space_group": "C2/m", "property": "Mössbauer parameters", "of": {"nucleus": "197Au"}, "method": {"name": "r²SCAN", "program": "dft", "known_error": "Those of linear gold(I) were 11 to 38% too small, and those of square-planar gold(III) up to 1.9 mm/s off, most of all where the measured one is near zero."}, "notes": ["Spin–orbit coupling is left out, which can move the gradients at and beside Au and Bi. In our tests it moved some heavy elements' by next to nothing, and Bi's in Bi₂Se₃ by over half."], "values": {"sites": {"Au": {"isomer_shift_mm_per_s": null, "quadrupole_splitting_mm_per_s": -0.47, "Vzz_1e21_V_per_m2": -4.46, "asymmetry": 0.04, "Vzz_axis": "along its bonds to Ag and Au"}}}, "structure": {"cell": {"a": 9.596, "b": 4.247, "c": 6.74, "beta": 133.8}, "sites": [["Ag", "4i", 0.1918, 0, 0.5983], ["Au", "4i", 0.4081, 0, 0.2172], ["Bi", "2a", 0, 0, 0]], "relaxed_in": "r²SCAN", "starting_structure": "a calculated one from the Alexandria database"}, "ground_state": {"method": "r²SCAN", "program": "dft", "energy_above_hull_meV_per_atom": 105, "magnetic_order": "none"}, "notes_on_the_results": {"notes": ["The parameters are for atoms at rest. Velocities are for the γ ray of 77.3 keV. The splitting has the sign of eQVzz, for the ground level's tabulated quadrupole moment Q of +547 mb (Stone, IAEA, INDC(NDS)-0833, 2021).", "At Au the isomer shift comes out as +1.18 mm/s.", "By Löwdin's projections in the DFT code, Au's d orbitals hold 9.77 electrons, and dxy + dx²−y² − (dxz + dyz)/2 − dz² is −0.01, with z along the axis of Vzz. These counts move charge from anions to cations, so they compare only between sites with like neighbours, and to about 0.03 electron. A positive imbalance makes Vzz more positive, but uneven p orbitals, which aren't counted, often outweigh it.", "The isomer shift is against a source in Pt, from the density at the nucleus by a straight line that is fitted to the measured shifts of 12 sites. It misses those by nearly a fifth of their range, so the shift isn't given as a value."]}, "run_times": {"this_property": ["r²SCAN single point with electric field gradients (5 atoms, 4,320 k-points): 91 s on 16 vCPUs (Intel Xeon).", "r²SCAN single point with electric field gradients on a coarser k-mesh as a check (5 atoms, 2,048 k-points): 35 s on 4 vCPUs (Intel Xeon).", "r²SCAN single point (5 atoms, 900 k-points): 39 s on 4 vCPUs (Intel Xeon).", "Together these used 29 vCPU-minutes."]}}